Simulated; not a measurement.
{"kind": "the pinning of a ferroelectric domain wall by a point defect", "material": "PbTiO₃", "phase": "the tetragonal perovskite (P4mm), whose non-polar parent is cubic", "condition": "on its own relaxed lattice", "wall": "head-to-tail 90° wall on (101)", "defect": "N in place of O, with a charge of −1", "site": "at (0, 0.5, 0.5) of the non-polar parent's cell", "method": "Plane-wave PAW DFT at 0 K, with no applied field and no zero-point energy, in our DFT code, whose builds are named with the runs below. The main method is r²SCAN+rVV10, on whose forces the structures were relaxed. The periodic cell has 260 sites and two walls, and is 37 Å long. Its vectors are held at the clean cell's for each place. The defect repeats every 9.6 Å along the wall, one to 89 Å², and every energy is for that area. A uniform background balances its charge, with no correction. Its images make a charged sheet, whose field can attract a wall that is more polarisable than a domain. One wall was put at 7 places, 1.4 Å apart. At each, the defect began on its own site, wherever the switching had carried that, and its diffusion wasn't searched. Deep in a domain the defect lies 11.3 Å or more from either wall. Each time DFT relaxed it, the learned potential PET-MAD then relaxed 11 shaken copies, and DFT tried the lowest other forms that it found, and those from the wall's other places, if any. These walls slide easily, so each was held in place by one weighted sum of the polar shifts about it, with steps that PET-MAD proposed, and the barriers are read from those seven energies, which makes them lower bounds. At the lowest place the wall was then let go. The values in r²SCAN, PBEsol, LDA and HSE06 are single points on the main method's structures, which tend to agree better than separate relaxations would. In one test such points' barriers in the LDA and HSE06 changed by 15 mJ/m² with the cell's length, which is more than this wall's whole barrier, so those aren't given. Our DFT code's energies are on a shifted 2×2×1 k-mesh, at a cutoff of 540 eV (510 in HSE06). Its search for lower electronic states was on for each of those points, which were closed shells, without spin.", "numerical_checks": "For 55 cases in AlN, GaN and ZnO, a cell of 1.5 or 2 times the area, with longer columns, changed 54 bindings by 0.012 eV on average (7% of their mean size, and 0.15 eV at most, though some under 0.04 eV rose by half or more), and one by 0.22 eV, or 46% (GaN's N vacancy with a charge of +3, which took another form in the wider cell). But the barrier through the defect, less the clean wall's, fell in 46 of the 47 that have one, on average by about 100% of its mean size, and in nine enough to change its sign. For three defects in PbTiO₃, at 2.25 times the area, those two changes were 27% and 87%. For six at HfO₂'s Pbca wall, at twice the area, they were 7% and 104%, and for a charged vacancy the second changed sign. At another of HfO₂'s (010) walls three bindings fell by 8 to 38%, most for a charged vacancy that had held the wall partway through a step. So barriers, and such bindings, hold only for the cell that is named. Other walls of fluorites, and the niobates, hadn't been compared so. In 16 cases VASP's bindings on the same structures differed by 4% on average. Three times as many shaken copies changed none of 15 defects in AlN, HfO₂ and PbTiO₃ by over 1 meV, but shakes can miss a lower form altogether. Only fluorites can have had such starts, and the method says if they did. ", "series": ["The head-to-tail 90° wall on (101), in PbTiO₃, on its own relaxed lattice, with a defect at (0, 0.5, 0.5) of the non-polar parent's cell, in a supercell of 260 sites, changing the defect"], "lab_check": "No measured barrier or binding energy was found, nor any directly measured wall energy, so those are unchecked. The check on walls' widths was missed. In the main method PbTiO₃'s 90° wall has a width 2ξ of 3.5 Å, against 10 to 15 Å imaged at room temperature (65 to 77% less), and its energy of 70 mJ/m² is 40% above an estimate from those images (both as quoted in arXiv:cond-mat/0109257). Its 180° wall on SrTiO₃'s lattice goes from −90% to +90% in 1.4 cells, against 2 to 3 (arXiv:2209.01912). BaTiO₃'s 90° wall couldn't be compared, since its unstrained tetragonal phase is unstable at 0 K. PbTiO₃'s c/a is 1.086 in the main method and 1.167 in plain r²SCAN, against 1.064 at room temperature (2 and 10% more; doi:10.1107/S2052520616005114). Fe paired with an oxygen vacancy pins walls more than Nb does, as the hardening of PZT suggests (PMC5458888).", "doubts": ["Some of these results are doubtful; see the notes after them."], "frame": "The wall lies in the xy plane, with the domain A above it and B below, and a step moves it upwards, so that B grows. From the non-polar parent, A's cations are shifted against its anions towards +x, and B's towards −x, and at a 90° wall both towards +z as well. A row is a line of atoms along x.", "meanings": "The binding energy is how far the lowest of the wall's places lies below the defect deep in the domain that it prefers. It's about zero or negative for a defect that repels the wall. The highest climb is the largest rise from any place to a later one as the wall passes, where steps beyond those calculated are taken to have the clean barrier.", "binding_energy_eV": {"r²SCAN+rVV10": 0.12, "r²SCAN": 0.12, "PBEsol": 0.102, "LDA": 0.093, "HSE06": 0.12}, "energy_deep_in_B_less_that_deep_in_A_eV": {"r²SCAN+rVV10": 0.045, "r²SCAN": 0.05, "PBEsol": 0.049, "LDA": 0.074, "HSE06": 0.036}, "clean_wall's_barrier_eV": {"r²SCAN+rVV10": 0.043, "r²SCAN": 0.047, "PBEsol": 0.047}, "highest_climb_to_pass_the_defect_upwards_and_downwards_eV": {"r²SCAN+rVV10": [0.237, 0.163], "r²SCAN": [0.247, 0.167], "PBEsol": [0.218, 0.149]}, "as_the_wall_passes": {"states": ["defect deep in A", "wall 2.8 Å below the defect", "wall 1.5 Å below the defect", "wall 0.5 Å below the defect", "wall 1.3 Å above the defect", "wall 2.8 Å above the defect", "wall 4.1 Å above the defect", "wall 5.6 Å above the defect", "defect deep in B"], "energies_eV": {"r²SCAN+rVV10": [0.0, -0.087, -0.09, -0.12, -0.009, 0.03, 0.117, 0.078, 0.045], "r²SCAN": [0.0, -0.09, -0.089, -0.12, -0.004, 0.034, 0.126, 0.083, 0.05], "PBEsol": [0.0, -0.071, -0.102, -0.001, 0.026, 0.116, 0.076, 0.049], "LDA": [0.0, -0.074, -0.093, 0.05, 0.1, 0.074], "HSE06": [0.0, -0.095, -0.12, 0.018, 0.068, 0.036]}}, "in_r²SCAN+rVV10": {"clean_wall_energy_mJ_per_m2": 69, "single_domain": {"lattice_Å": {"a": 3.875, "c": 4.21}, "change_of_polarisation_as_the_wall_passes_by_Berry_phases_µC_per_cm2": 142.2}, "deep_in_A": {"N in place of O": {"distances_to_the_nearest_counter_ions_Å": [1.92, 1.94, 2.44, 2.44, 3.22, 3.22], "Bader_charge": -1.5}, "furthest_move_of_a_host_atom": "Pb, by 0.10 Å"}, "deep_in_B": {"N in place of O": {"distances_to_the_nearest_counter_ions_Å": [1.78, 2.34, 2.65, 2.65, 2.71, 2.72], "Bader_charge": -1.46}, "furthest_move_of_a_host_atom": "Ti, by 0.11 Å"}, "at_the_lowest_of_the_wall's_places": {"N in place of O": {"distances_to_the_nearest_counter_ions_Å": [1.82, 1.96, 2.59, 2.6, 3.12, 3.12], "Bader_charge": -1.46}, "furthest_move_of_a_host_atom": "Pb, by 0.16 Å"}}, "from_the_last_filled_level_to_the_first_empty_one_on_the_k-mesh_deep_in_A_deep_in_B_and_at_the_lowest_place_eV": {"r²SCAN+rVV10": [2.18, 2.07, 2.22], "HSE06": [3.06, 2.95, 3.12], "with_the_walls_and_no_defect": {"r²SCAN+rVV10": 2.36, "HSE06": 3.27}}, "structure_in_r²SCAN+rVV10": {"about": "The atoms within 3.9 Å of the defect at the lowest of the wall's places, in Å from it.", "atoms": ["N 0.000 0.000 0.000", "Ti 1.387 0.000 -1.186", "Ti -1.145 0.000 1.595", "Pb -1.446 1.872 -1.067", "Pb -1.446 -1.872 -1.067", "O -1.445 -1.949 1.405", "O -1.446 1.948 1.405", "O -2.857 0.000 -0.035", "O 0.115 0.000 2.866", "O 0.253 0.000 -2.918", "O 1.586 -1.950 -1.505", "O 1.586 1.950 -1.505", "O 2.941 0.000 -0.057", "Pb 1.747 1.926 1.724", "Pb 1.747 -1.927 1.724", "O 0.036 -3.840 -0.003", "O 0.036 3.840 -0.003", "O -2.612 0.000 -2.857"]}, "notes_on_the_results": {"doubts": ["The potential steps by 0.14 V at the wall, and the periodic cell distorts that, which can move this charged defect's energies by about 0.07 eV."]}, "run_times": ["r²SCAN+rVV10 relaxation of the unit cell in our DFT code, with starts or steps proposed by the learned potential PET-MAD, and its Berry phases (5 atoms): 31 s on 8 vCPUs (AMD EPYC).", "r²SCAN+rVV10 relaxations and elastic bands of a clean wall in our DFT code, with starts or steps proposed by the learned potential PET-MAD (65 atoms): 1,743 s on 8 vCPUs (AMD EPYC).", "r²SCAN+rVV10 single points in our DFT code, with a search for lower electronic states (65 atoms): 338 s on 8 vCPUs (AMD EPYC).", "r²SCAN+rVV10 relaxations of the clean wall in the defect's cell, in our DFT code, with starts or steps proposed by the learned potential PET-MAD (260 atoms): 1,475 s on 32 vCPUs (AMD EPYC).", "r²SCAN+rVV10 relaxations of the defect with the wall at one place, in our DFT code, with starts or steps proposed by the learned potential PET-MAD, 10 runs (260 atoms): 615 to 3,314 s each on 16 vCPUs (AMD EPYC, Intel Xeon).", "r²SCAN+rVV10 relaxations in our DFT code, where the defect's forms at the wall's places differed, from each other's: 5 s on 16 vCPUs (AMD EPYC).", "r²SCAN+rVV10 single points in our DFT code, with a search for lower electronic states, 2 runs (260 atoms): 1,454 to 5,657 s each on 16 vCPUs (AMD EPYC, AMD EPYC 9755).", "r²SCAN single points in our DFT code, with a search for lower electronic states, 2 runs (260 atoms): 1,357 to 5,175 s each on 16 vCPUs (AMD EPYC, Intel Xeon).", "PBEsol single points in our DFT code, with a search for lower electronic states, 2 runs (260 atoms): 357 to 1,382 s each on 16 vCPUs (AMD EPYC).", "LDA single points in our DFT code, with a search for lower electronic states, 2 runs (260 atoms): 306 to 2,833 s each on 16 vCPUs (AMD EPYC, Intel Xeon).", "HSE06 single points in our DFT code, with a search for lower electronic states (260 atoms): 188 s on one H200.", "HSE06 single points in our DFT code, with a search for lower electronic states (260 atoms): 388 s on one H100."]}